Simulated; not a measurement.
{"formula": "WMo4Cr", "space_group": "P4/mmm", "property": "electric field gradients and quadrupole couplings", "method": {"name": "r²SCAN", "program": "dft", "known_error": "In our tests on 74 crystals, none a known magnet or with a U, 83 quadrupole couplings lay typically 10% from the measured ones, but small ones can be far off, and in four salts with nearly degenerate d orbitals Fe's Mössbauer splittings were mostly 1.6 to 3 times too large."}, "notes": ["The gradients are for atoms at rest. Vzz is the tensor's principal value of largest size. A coupling is the size of eQVzz/h, for the isotope's tabulated quadrupole moment Q (Stone, IAEA, INDC(NDS)-0833, 2021). A site's number counts its element's sites in the structure's order.", "Spin–orbit coupling is left out, which can move the gradients at and beside W. In our tests it moved some heavy elements' by next to nothing, and Bi's in Bi₂Se₃ by over half.", "We haven't compared a gradient at W with measurement, so the known error doesn't cover it.", "The gradients are those of the magnetic state, whose order, uneven filling of the orbitals or slight distortion can give a site a gradient or an asymmetry that the structure's symmetry forbids. Where it makes a site's atoms differ, the largest is given. An NQR line leaves out the hyperfine field of that order, which would split it.", "The remaining notes are on the crystal's structure and ground state.", "r²SCAN puts the magnetic metals Cr, Fe and Co too low in energy beside many of their compounds, so one that has been made can seem unstable, most of all where that element is among its competing phases.", "r²SCAN can give a metal moments that are too large, or that the real one lacks, and can choose the wrong order."], "caution": "Some of these results are doubtful; see the notes after them.", "values": {"sites": {"W": {"Vzz_1e21_V_per_m2": 1.65, "asymmetry": 0.0}, "Mo1": {"Vzz_1e21_V_per_m2": -0.22, "asymmetry": 0.0, "isotope": "95Mo", "quadrupole_coupling_size_MHz": 0.116, "highest_NQR_line_MHz": 0.035}, "Mo2": {"Vzz_1e21_V_per_m2": 1.34, "asymmetry": 0.0, "isotope": "95Mo", "quadrupole_coupling_size_MHz": 0.713, "highest_NQR_line_MHz": 0.214}, "Cr": {"Vzz_1e21_V_per_m2": -1.75, "asymmetry": 0.0, "Vzz_axis": "along c", "isotope": "53Cr", "quadrupole_coupling_size_MHz": 6.33, "highest_NQR_line_MHz": 3.17}}}, "structure": {"cell": {"a": 3.116, "c": 9.319}, "sites": [["W", "1a", 0, 0, 0], ["Mo", "2g", 0, 0, 0.3399], ["Mo", "2h", 0.5, 0.5, 0.1712], ["Cr", "1d", 0.5, 0.5, 0.5]], "relaxed_in": "r²SCAN", "starting_structure": "a calculated one from the Alexandria database"}, "ground_state": {"method": "r²SCAN", "program": "dft", "energy_above_hull_meV_per_atom": 88, "magnetic_order": "ferromagnetic"}, "notes_on_the_results": {"notes": ["By Löwdin's projections, Cr's d orbitals hold 5.13 electrons, and dxy + dx²−y² − (dxz + dyz)/2 − dz² is −0.05, with z along the axis of Vzz. These counts move charge from anions to cations, so they compare only between sites with like neighbours, and to about 0.03 electron. A positive imbalance makes Vzz more positive, but uneven p orbitals, which aren't counted, often outweigh it.", "At W, Mo1 and Mo2, a coarser mesh of k-points may change the gradient by up to a quarter, or by 0.04 × 10²¹ V/m² where it is small."]}, "run_times": {"this_property": ["r²SCAN single point with electric field gradients, 2 runs (6 atoms, spin-polarised): 39 s (2,000 k-points) and 50 s (4,056 k-points) on 16 vCPUs (AMD EPYC).", "r²SCAN single point (6 atoms, 968 k-points, spin-polarised): 70 s on 4 vCPUs (AMD EPYC).", "Together these used 28 vCPU-minutes."]}}